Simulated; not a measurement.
{"formula": "Ca2MgS3", "space_group": "P-3m1", "property": "band gap under pressure", "method": {"name": "r²SCAN, from cells of slightly less and more volume with the shape and atoms relaxed, at 0 K", "program": "dft", "known_error": "In our tests of r²SCAN on nine mostly stiff crystals without moments, the gap's dE/d ln V was on average 1.0 eV from the measured one and its dE/dP 7 meV per GPa, though a soft crystal's error per GPa can be many times that."}, "notes": ["The remaining notes are on the crystal's structure and ground state.", "The gap in r²SCAN is typically 20 to 30% too narrow, by our tests."], "values": {"gap_slope_with_pressure_meV_per_GPa": -36.0, "gap_slope_with_log_volume_eV": 2.4, "least_direct_gap_slope_with_log_volume_eV": 1.07, "hydrostatic_bulk_modulus_GPa": 66.5}, "structure": {"cell": {"a": 3.913, "c": 9.589}, "sites": [["Ca", "2d", "1/3", "2/3", 0.3252], ["Mg", "1a", 0, 0, 0], ["S", "1b", 0, 0, 0.5], ["S", "2d", "1/3", "2/3", 0.8507]], "relaxed_in": "r²SCAN", "starting_structure": "a calculated one from the Open Quantum Materials Database"}, "ground_state": {"method": "r²SCAN", "program": "dft", "energy_above_hull_meV_per_atom": 26, "band_gap_eV": 2.97, "magnetic_order": "none"}, "notes_on_the_results": {"notes": ["With 2% less and more volume (steps of 0.02 in ln V), and the shape and atoms relaxed, the pressure changes by +1.39 and −1.28 GPa, which is a bulk modulus of 66.5 GPa. Each 1% of volume changes a by 0.34% and c by 0.32%.", "The r²SCAN gap changes by −50 meV when squeezed and by +46 meV when stretched, so dE/d ln V is 2.40 eV and dE/dP is −36.0 meV per GPa.", "The least direct gap changes by −24 meV when squeezed and by +19 meV when stretched, so its dE/d ln V is 1.07 eV and its dE/dP is −16.1 meV per GPa."]}, "run_times": {"this_property": ["r²SCAN relaxation in a fixed cell, 5 runs (6 atoms, 400 k-points): from 9 s (1 step) to 11 s (2 steps) on 4 vCPUs (AMD EPYC), summing to 50 s.", "r²SCAN single point with band energies, 3 runs (6 atoms, 72 k-points, bands at 33 k-points): 6 to 7 s each on 4 vCPUs (AMD EPYC), summing to 19 s.", "Together these used 4.6 vCPU-minutes."]}}